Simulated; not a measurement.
{"formula": "CrMn2Fe4", "space_group": "P1", "property": "magnetic ground state among collinear orders", "method": {"name": "r²SCAN", "program": "dft", "known_error": "On metals of V to Ni other than oxides and halides in our tests, it told rightly whether a magnet has a net moment or is an antiferromagnet in 82 of 96, made strong magnets' net moments 14% too large on average, and gave moments to 13 of 22 that have no magnetic order. Its competing phases and elements may have used any of our builds. Put on one zero, their energies agreed within 0.13 meV per atom in nine of ten, but about one magnetic run in fifty ended in another state."}, "notes": ["The moments are spins alone, and a site's is that within a sphere whose radius is about 0.4 of its atom's shortest bond.", "A label such as Cr1 counts that element's sites, in the structure's order.", "Moments that are too large can reverse the polarisation's sign, as they do in iron.", "r²SCAN puts the magnetic metals Cr, Fe and Co too low in energy beside many of their compounds, so one that has been made can seem unstable, most of all where that element is among its competing phases.", "In our tests r²SCAN made most magnetic metals' net moments too large, a few by over half. A weak moment can be several times too large, and even a large one may not be real."], "caution": "Some of these results are doubtful; see the notes after them.", "structure": {"cell": {"a": 4.898, "b": 5.816, "c": 7.104, "alpha": 65.94, "beta": 75.44, "gamma": 72.09}, "sites": [["Cr", "1a", 0, 0, 0], ["Cr", "1a", 0.2855, 0.6443, 0.5715], ["Mn", "1a", 0.1396, 0.5696, 0.2906], ["Mn", "1a", 0.6922, 0.364, 0.4232], ["Mn", "1a", 0.8534, -0.0767, 0.7142], ["Mn", "1a", 0.8628, 0.431, 0.7115], ["Fe", "1a", 0.1454, 0.0818, 0.2845], ["Fe", "1a", 0.2983, 0.127, 0.5745], ["Fe", "1a", 0.4206, 0.2157, 0.8579], ["Fe", "1a", 0.4211, 0.7088, 0.8648], ["Fe", "1a", 0.574, 0.7926, 0.134], ["Fe", "1a", 0.5699, 0.2903, 0.131], ["Fe", "1a", 0.7023, 0.8748, 0.4177], ["Fe", "1a", 0.9936, 0.4928, 1.0103]], "relaxed_in": "r²SCAN", "starting_structure": "a calculated one from the Alexandria database"}, "values": {"magnetic_order": "ferrimagnetic", "kind_of_order_is_decided_in_this_method": true, "net_moment_μB_per_formula_unit": 13.51, "magnetisation_T": 1.81, "site_moments_μB": {"Cr1": -2.85, "Cr2": -2.79, "Mn1": 3.24, "Mn2": 3.24, "Mn3": 3.27, "Mn4": 3.27, "Fe1": 2.81, "Fe2": 2.46, "Fe3": 2.74, "Fe4": 2.74, "Fe5": 2.69, "Fe6": 2.74, "Fe7": 2.63, "Fe8": 2.51}, "spin_polarisation_at_fermi_level_percent": -25, "list_of_orders": [{"order": "the ground state's order (spins opposed in none of the Fe2–Fe7 pairs at 2.40 Å, none of the Fe1–Fe8 pairs at 2.43 Å, all of the Cr2–Mn2 pairs at 2.47 Å, none of the Fe4–Fe5 pairs at 2.48 Å and none of the Fe2–Fe4 pairs at 2.48 Å)", "energy_meV_per_magnetic_atom": 0}, {"order": "spins opposed in all of the Fe2–Fe7 pairs at 2.40 Å, none of the Fe1–Fe8 pairs at 2.43 Å, all of the Cr2–Mn2 pairs at 2.47 Å, none of the Fe4–Fe5 pairs at 2.48 Å and all of the Fe2–Fe4 pairs at 2.48 Å", "energy_meV_per_magnetic_atom": 66}, {"order": "spins opposed in none of the Fe2–Fe7 pairs at 2.40 Å, all of the Fe1–Fe8 pairs at 2.43 Å, all of the Cr2–Mn2 pairs at 2.47 Å, none of the Fe4–Fe5 pairs at 2.48 Å and none of the Fe2–Fe4 pairs at 2.48 Å", "energy_meV_per_magnetic_atom": 68}, {"order": "Cr and Fe opposed to Mn (spins opposed in none of the Fe2–Fe7 pairs at 2.40 Å, none of the Fe1–Fe8 pairs at 2.43 Å, all of the Cr2–Mn2 pairs at 2.47 Å, none of the Fe4–Fe5 pairs at 2.48 Å and none of the Fe2–Fe4 pairs at 2.48 Å)", "energy_meV_per_magnetic_atom": 159}]}, "ground_state": {"method": "r²SCAN", "program": "dft", "energy_above_hull_meV_per_atom": 85}, "notes_on_the_results": {"notes": ["By their coarse meshes of k-points, the list's energies can be several meV off.", "The polarisation is averaged over about 0.1 eV, and is negative since it favours the minority spin.", "The crystal's relaxation moved far from the starting structure.", "Spins are parallel out to 2.43 Å, and opposed in all of the Cr2–Mn2 pairs at 2.47 Å and in none of the Fe3–Fe6 pairs at 2.47 Å.", "This is the lowest state found from 51 collinear starts. The list's distances and energies, per Cr or Mn or Fe atom, are from rougher runs with fewer k-points, on the structure relaxed from parallel spins. Some spins of a parallel start turned over by themselves, so there is no relaxed parallel state to compare with. The list leaves out further states, from +91 up."]}}